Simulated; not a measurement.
{"formula": "SnP4O11", "space_group": "Cmce", "property": "refractive index and optical absorption", "method": {"name": "r²SCAN by independent particles, moved to HSE06's gap, without excitons, local fields, phonons or spin–orbit coupling", "program": "dft", "known_error": "In our tests on 54 crystals with direct gaps over 1.2 eV, it missed the refractive index measured below the gap by 3% on average, while Abbe numbers were about a quarter too high, and absorption near the edge was often only half the measured."}, "notes": ["Coordinates of k are in the reciprocal axes of the conventional cell.", "The remaining notes are on the crystal's structure and ground state.", "The gap in r²SCAN is typically 20 to 30% too narrow, by our tests."], "structure": {"cell": {"a": 13.176, "b": 12.466, "c": 12.106}, "sites": [["Sn", "8f", 0, 0.2175, 0.0155], ["P", "8d", 0.2041, 0, 0], ["P", "8f", 0, 0.0601, 0.2708], ["P", "16g", 0.1642, 0.0837, 0.6718], ["O", "8e", 0.25, 0.3689, 0.25], ["O", "8f", 0, 0.0887, 0.3881], ["O", "8f", 0, 0.139, 0.1794], ["O", "16g", 0.095, 0.0215, 0.7555], ["O", "16g", 0.1159, 0.1703, 0.6101], ["O", "16g", 0.1524, 0.1046, 0.9951], ["O", "16g", 0.2157, 0.0074, 0.3967]], "relaxed_in": "r²SCAN", "starting_structure": "a calculated one from the Materials Project"}, "values": {"refractive_index_at_long_wavelengths": 1.6, "electronic_permittivity": 2.57, "refractive_index_at_589_nm": 1.62, "refractive_index_at_589_nm_by_polarisation": {"along a": 1.61, "along b": 1.64, "along c": 1.62}, "birefringence_at_long_wavelengths": 0.027, "birefringence_at_589_nm": 0.028, "abbe_number": 46, "onset_of_direct_absorption_at_1_per_μm_eV": 5.84, "onset_above_band_gap_eV": 0.02, "onset_of_direct_absorption_at_10_per_μm_eV": 6.12, "direct_absorption_at_589_nm_per_μm": 0, "efficiency_of_an_ideal_solar_cell_0.5_μm_thick_by_direct_absorption_percent": 0.0}, "ground_state": {"method": "r²SCAN", "program": "dft", "energy_above_hull_meV_per_atom": 25, "magnetic_order": "none"}, "notes_on_the_results": {"notes": ["Every transition is moved up by 0.80 eV, which makes the least direct gap 5.83 eV, as in HSE06. That is also its band gap.", "The transition across r²SCAN's least direct gap, at the zone-boundary point k = (1, 0, 0), is allowed: its Kane energy 2|p|²/m is 2.04 eV, as a mean over polarisations (0.00 along a, 6.1 along b and 0.00 along c).", "Some polarisation reaches 1 per μm at 5.83 eV, and at 6.15 eV all of them do, a spread of 0.32 eV. By axis, it is first reached at 6.15 eV along a, 5.83 eV along b and 6.05 eV along c.", "Up to 13 eV, the mean ε₂, smoothed by 0.1 eV, has peaks of 1.7 at 6.3 eV, 2.7 at 7.2 eV and 2.6 at 11.7 eV.", "The onsets share the error of HSE06's gap. In our tests on crystals other than halides to which it gave 4 to 6 eV, HSE06 missed 14 measured band gaps by 0.4 eV on average, nearly always too narrow, and 28 edges of absorption by as much, either way.", "The remaining notes are on the crystal's structure and ground state.", "The crystal's relaxation began in space group P2_1/c with 64 atoms in the primitive cell, and ended within 0.03 Å of the higher symmetry of space group Cmce."]}, "run_times": {"this_property": ["HSE06 single point with band energies (64 atoms, 8 k-points, bands at 4 k-points): 50 s on 32 vCPUs (AMD EPYC).", "r²SCAN single point with independent-particle optics (64 atoms, 3×3×3 k-mesh, 404 bands, k·p interpolation between the k-points): 92 s on 16 vCPUs (AMD EPYC).", "r²SCAN single point with independent-particle optics (64 atoms, 3×3×3 k-mesh, 1 k-point for the optics, 126 empty bands): 53 s on 16 vCPUs (AMD EPYC).", "Together these used 65 vCPU-minutes."]}}